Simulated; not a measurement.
{"formula": "Pb2AcPaS6", "space_group": "R3", "property": "spin–orbit splittings at the band edges", "method": {"name": "r²SCAN with spin–orbit coupling", "program": "dft", "known_error": "In our tests on 11 semiconductors with no atom heavier than tellurium, r²SCAN's split-off energies were typically 5% under the measured ones (in Carrier and Wei, arXiv:cond-mat/0403409), while its gaps are usually too narrow, and its spin splittings have had only one test against measurement (Sakano et al., arXiv:1205.3005)."}, "notes": ["The bands, and so the gap, were made self-consistent with spin–orbit coupling, with no atom moved.", "Coordinates of k are in the reciprocal axes of the conventional cell.", "The remaining notes are on the crystal's structure and ground state.", "Few compounds of Pa have been made, so a missing competing phase is likelier than usual.", "Without spin–orbit coupling, the gap in r²SCAN+rVV10 of a compound of Pb, Bi or Po can be far wider than the real one, as it is in PbTe and Bi₂Te₃.", "With spin–orbit coupling a gap in r²SCAN+rVV10 is usually too narrow, so it needn't be nearer the real one than the gap without."], "values": {"r²SCAN_gap_without_the_coupling_eV": 1.85, "r²SCAN_gap_with_the_coupling_eV": 1.59, "valence_top_at": "near k = (0.01, 0.01, 0)", "conduction_bottom_at": "near k = (0.4, −0.1, 1.38)", "valence_spin_splitting_meV": 5, "valence_spin_splitting_coefficient_α_eV_Å": 0.13, "conduction_spin_splitting_meV": 85}, "structure": {"cell": {"a": 7.332, "c": 18.65}, "sites": [["Pb", "3a", 0, 0, 0], ["Pb", "3a", 0, 0, 0.4929], ["Ac", "3a", 0, 0, 0.2084], ["Pa", "3a", 0, 0, 0.6996], ["S", "9b", 0.0011, 0.382, 0.4373], ["S", "9b", 0.0555, 0.6697, 0.2746]], "relaxed_in": "r²SCAN+rVV10", "starting_structure": "a calculated one from the Alexandria database"}, "ground_state": {"method": "r²SCAN+rVV10", "program": "dft", "energy_above_hull_meV_per_atom": 62, "magnetic_order": "none"}, "notes_on_the_results": {"notes": ["Without the coupling, neither edge is a threefold level that lies clear of the other bands, so no split-off energy is given.", "Spins at the valence edge: the band's two branches lie 4.6 meV apart. The edge lies 0.018 Å⁻¹ from Γ, where time reversal makes them meet, and 1.2 meV higher than the band there. Near Γ they part by 2αk, with a linear coefficient α of 0.13 eV Å across [0 0 1] and next to nothing along it. The spins circle round the point at right angles to k, in Rashba's pattern. Their component along any one axis makes up at most 50% of their squared length, with each direction of k weighted by its splitting squared. Rashba's pattern makes up 99% of the spins' squared length, with the same weights.", "Spins at the conduction edge: the band's two branches lie 85 meV apart. The edge is a valley away from the k-points at which time reversal makes them meet, so it has no linear coefficient. Of such points the band comes nearest to the edge at the zone-boundary point k = (0, 0.5, 1), 40 meV higher, near which its branches part by 2αk, with α of 0.25 eV Å roughly along [0 3 −1] and 0.11 across it."]}, "run_times": {"this_property": ["r²SCAN single point, 2 runs (10 atoms): 24 s (50 k-points) and 46 s (5×5×5 k-mesh) on 4 vCPUs (Intel Xeon).", "r²SCAN single point with band energies, 2 runs (10 atoms, 50 k-points): 57 s (bands at 26 k-points) and 65 s (bands at 41 k-points) on 4 vCPUs (Intel Xeon).", "r²SCAN+SOC single point with band energies (10 atoms, 50 k-points, with a search for the band edges over many further k-points): 98 s on 16 vCPUs (AMD EPYC).", "Together these used 39 vCPU-minutes."]}}